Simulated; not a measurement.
{"formula": "W3MoAl", "space_group": "C2/m", "property": "optical response and colour of a metal", "method": {"name": "r²SCAN", "program": "dft", "known_error": "In our tests on 21 metals, its reflectance near 633 nm missed the measured one by 4 percentage points in the median, but by 19 to 28 in copper, TiN and AuAl₂, and in an earlier test by 38 in VN."}, "notes": ["The spectrum is that of independent particles, without local fields or spin–orbit coupling. The free electrons' damping isn't calculated, but taken as 0.1 eV. The transitions between bands are smeared by 0.1 eV, and their lifetimes, which would smooth peaks and dips, are left out.", "A reflectance is a flat surface's at normal incidence, and the colour is that of its mirror reflection in daylight. They and ε are means over polarisations. The film is free-standing and has that mean ε, and the sunlight is AM1.5G. The sphere is far smaller than the wavelength, and a value for a range is a mean over photon energy.", "The lowest plasmon is taken as the first energy at which ε₁ rises through zero with an ε₂ under 2, or under 5 if that zero is sharp. The strongest peak of energy loss can lie far higher. Over 8 eV ε₁ often grazes zero, so the plasmon can be many eV wide, and another zero could have counted. Its energy hasn't been tested against measurement."], "values": {"unscreened_plasma_energy_of_free_electrons_eV": 3.57, "polarisation_of_plasmon_and_onset": "none, as they are those of the mean ε", "lowest_plasmon_eV": 23.77, "interband_onset_eV": null, "reflectance_percent": {"450 nm": 56, "550 nm": 58, "633 nm": 57, "650 nm": 57}, "permittivity_at_633_nm": {"ε1": 16, "ε2": 33}, "interband_ε2": {"0.5 eV": 39, "0.75 eV": 38, "1 eV": 30, "1.25 eV": 27, "1.5 eV": 29, "2 eV": 33, "3 eV": 24, "5 eV": 19}, "colour_CIELAB": {"L*": 81, "a*": -1, "b*": 1, "C*": 2}, "sunlight_absorbed_by_an_opaque_piece_percent": 43, "daylight_through_a_10_nm_film_percent": 13, "width_of_hyperbolic_range_eV": 0.0, "absorption_of_a_small_sphere_in_water_um2_per_um3": {"400 to 700 nm": 8.0, "700 to 1350 nm": 3.2}, "mean_interband_ε2_from_800_to_2500_nm": 32}, "structure": {"cell": {"a": 9.913, "b": 3.174, "c": 9.914, "beta": 90.18}, "sites": [["W", "4i", 0.0432, 0, 0.1517], ["W", "4i", 0.1506, 0, 0.4579], ["W", "4i", 0.3492, 0, 0.0422], ["Mo", "4i", 0.4578, 0, 0.3483], ["Al", "4i", 0.2489, 0, 0.7493]], "relaxed_in": "r²SCAN", "starting_structure": "a calculated one from the Alexandria database"}, "ground_state": {"method": "r²SCAN", "program": "dft", "energy_above_hull_meV_per_atom": 93, "magnetic_order": "none"}, "notes_on_the_results": {"notes": ["The mean ε₁ first rises through zero at 0.54 eV, but with an ε₂ of 46 that is too damped to count as a plasmon. The lowest zero that is sharp, or has little loss, is the plasmon at 23.77 eV.", "Up to 8 eV, the mean ε₂ of the transitions between bands has a local peak of 33 at 2.1 eV. It is already over 1 at 0.3 eV, the lowest energy that is looked at, so no onset is given. A clear window, in which it stays under 1 just above the plasmon, is looked for only where the plasmon lies under 5 eV.", "At 633 nm, depending on the polarisation, the reflectance runs from 55 to 60%, a contrast of 5 points.", "The absorption of a small sphere of it in water has no strong, clear peak between 0.5 and 5 eV, but rises to 29 μm² per μm³ by 5 eV. The sphere's plasmon needs ε₁ near −3.5 and a small ε₂.", "From 2.76 eV to 3.43 eV, ε₁ is negative for one polarisation and positive for another, and that is the widest of several such stretches. But to count as hyperbolic it has to be larger in size than ε₂ in both, and no such range is 0.05 eV wide. Within that stretch it comes nearest at 3.28 eV, where ε is −1.4 + 21i along b and 3.3 + 22i at 40° from c."]}, "run_times": {"this_property": ["r²SCAN single point with independent-particle optics (10 atoms, 450 k-points, 225-point k-mesh for the optics, 148 bands, k·p interpolation between the k-points): 2.1 min on 16 vCPUs (Intel Xeon)."]}}